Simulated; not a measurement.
{"formula": "NaLiB2N2H10", "space_group": "P-1", "property": "self-trapping of a carrier as a small polaron", "of": {"carrier": "electron"}, "method": {"name": "r²SCAN supercell at one k-point, searched from several distortions in PBEsol, with the carrier's self-interaction avoided by taking its energy from an orbital of the distorted, neutral cell and its forces from a run with a twentieth of it", "program": "VASP 6.6.1, with our DFT code for the permittivities", "known_error": "In 34 cases in oxides and halides, of which only three were free holes, it agreed with measurement on whether a carrier traps itself."}, "notes": ["A starting distortion around a single atom was calculated for B, and for no other element.", "Only a few of the crystal's bonds and sites were distorted, so a trap elsewhere isn't ruled out.", "The remaining notes are on the crystal's structure and ground state.", "The gap in r²SCAN is typically 20 to 30% too narrow, by our tests."], "caution": "The crystal's structure or ground state is in some doubt; see the notes after the results.", "structure": {"cell": {"a": 5.056, "b": 7.147, "c": 8.777, "alpha": 102.55, "beta": 101.36, "gamma": 109.6}, "sites": [["Na", "2i", 0.1476, 0.268, 0.4813], ["Li", "2i", 0.4907, 0.061, 0.8697], ["B", "2i", -0.0366, 0.8717, 0.2478], ["B", "2i", 0.3551, 0.6894, 0.6967], ["N", "2i", 0.1078, 0.7573, 0.1429], ["N", "2i", 0.4883, 0.2214, 0.1163], ["H", "2i", 0.0452, 0.9756, 0.7941], ["H", "2i", -0.0232, 0.6825, 0.0262], ["H", "2i", 0.0974, 0.5725, 0.6704], ["H", "2i", 0.1159, 0.9365, 0.3904], ["H", "2i", 0.1325, 0.6419, 0.1868], ["H", "2i", 0.2677, 0.1704, 0.0979], ["H", "2i", 0.2911, 0.2366, 0.7577], ["H", "2i", 0.3625, 0.8316, 0.6373], ["H", "2i", 0.4738, 0.5898, 0.6231], ["H", "2i", 0.5394, 0.341, 0.0678]], "relaxed_in": "r²SCAN", "starting_structure": "a calculated one from the Open Quantum Materials Database"}, "values": {"trapping_energy_eV": 0.0}, "ground_state": {"method": "r²SCAN", "program": "our DFT code", "energy_above_hull_meV_per_atom": 34, "magnetic_order": "none"}, "notes_on_the_results": {"notes": ["The supercell has 128 atoms, and its images lie 10.0 Å apart. In that cell, at one mean-value k-point, away from Γ, VASP relaxed two starting distortions with PBEsol, in which none bound the electron, and then the likeliest of them with r²SCAN. In r²SCAN, at that k-point, the undistorted cell's lowest empty orbital is 52% on N, 26% on B and 19% on H, counting only what lies within spheres about the atoms, which would miss much of it if it is s-like.", "No self-trapped electron was found. From the likeliest starting structure it spread too far to count as localised in both functionals, even when the forces that it exerts on the atoms were artificially increased. So the trapping energy is given as 0. A large polaron, wider than the cell, isn't ruled out.", "The remaining notes are on the crystal's structure and ground state.", "Learned potentials relaxed some other structures of this formula and put them higher, and DFT didn't calculate them, so one may still be lower."]}, "run_times": {"this_property": ["Our DFT code, r²SCAN single point (32 atoms, 48 k-points): 3 s on 16 vCPUs (AMD EPYC).", "Our DFT code, r²SCAN DFPT Γ-point phonons, permittivity and Born charges with their ground state (32 atoms, 48 k-points, further k-points of its own for the field's response): 49 s on 16 vCPUs (AMD EPYC)."]}}